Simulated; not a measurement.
{"formula": "Ho2Co3Ge5", "space_group": "C2/c", "property": "magnetic ground state among collinear orders", "method": {"name": "r²SCAN", "program": "our DFT code", "known_error": "On metals of V to Ni other than oxides and halides in our tests, it told rightly whether a magnet has a net moment or is an antiferromagnet in 82 of 96, made strong magnets' net moments 14% too large on average, and gave moments to 13 of 22 that have no magnetic order. Its competing phases and elements may have used any of our builds. Put on one zero, their energies agreed within 0.13 meV per atom in nine of ten, but about one magnetic run in fifty ended in another state."}, "notes": ["The moments are spins alone, and a site's is that within a sphere whose radius is about 0.4 of its atom's shortest bond.", "A label such as Co1 counts that element's sites, in the structure's order.", "Moments that are too large can reverse the polarisation's sign, as they do in iron.", "Ho is calculated as trivalent, with its 4f electrons held in the core, so their moment and levels are left out. Its PAW file is pslibrary's, regenerated with an added f projector that was set by agreement with VASP.", "In our tests r²SCAN made most magnetic metals' net moments too large, a few by over half. A weak moment can be several times too large, and even a large one may not be real."], "caution": "Some of these results are doubtful; see the notes after them.", "values": {"magnetic_order_without_4f_moments": "ferromagnetic", "kind_of_order_is_decided_in_this_method": true, "net_moment_without_4f_moments_μB_per_formula_unit": 1.28, "magnetisation_without_4f_moments_T": 0.094, "site_moments_without_4f_moments_μB": {"Co1": 0.9, "Co2": 0.28}, "spin_polarisation_at_fermi_level_percent_without_4f_moments": -10, "list_of_orders": [{"order": "parallel spins", "energy_meV_per_magnetic_atom": 0}, {"order": "spins opposed in none of the Co1–Co1 pairs at 2.85 Å and all at 7.46 Å", "energy_meV_per_magnetic_atom": 5.6}, {"order": "spins opposed in none of the Co1–Co1 pairs at 2.85 Å and half at 7.46 Å", "energy_meV_per_magnetic_atom": 8.3}, {"order": "spins opposed in half of the Co1–Co1 pairs at 2.85 Å and none at 7.46 Å", "energy_meV_per_magnetic_atom": 45}, {"order": "spins opposed in all of the Co1–Co1 pairs at 2.85 Å and none at 7.46 Å", "energy_meV_per_magnetic_atom": 85}]}, "structure": {"cell": {"a": 10.938, "b": 11.692, "c": 5.705, "beta": 119.49}, "sites": [["Ho", "8f", 0.2338, 0.1383, 0.2329], ["Co", "4e", 0, 0.5045, 0.25], ["Co", "8f", 0.0989, 0.1399, 0.6205], ["Ge", "4e", 0, 0.0091, 0.25], ["Ge", "4e", 0, 0.2697, 0.25], ["Ge", "4e", 0, 0.7167, 0.25], ["Ge", "8f", 0.168, 0.4068, 0.1727]], "relaxed_in": "r²SCAN", "starting_structure": "a calculated one from the Materials Project"}, "ground_state": {"method": "r²SCAN", "program": "our DFT code", "energy_above_hull_meV_per_atom": 0}, "notes_on_the_results": {"notes": ["By their coarse meshes of k-points, the list's energies can be several meV off.", "The polarisation is averaged over about 0.1 eV, and is negative since it favours the minority spin.", "This is the lowest state found from ten collinear starts. The list's distances and energies, per magnetic atom, are from rougher runs with fewer k-points, on the structure relaxed from parallel spins. With the two compared states relaxed and with the full k-points, the best other state lies 4.2 meV per magnetic atom higher. The list leaves out further states, from +47 up. The atoms that count as magnetic here are 1/3 of the Co."]}}